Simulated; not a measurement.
{"capacitor": "A film of tetragonal (P4mm) PbZr₀.₅Ti₀.₅O₃ (001), 16 cation planes thick, ending in (Zr,Ti)O₂ below and PbO above, at the polar bulk's lattice, between Rh-ended RhAl(001) electrodes", "model": "It's a periodic stack at 0 K, which starts as one domain with abrupt, coherent interfaces, though the search may move their outermost anions. One slab of the electrode joins the film's top to the next image's bottom, which shorts the capacitor. The cell's area is 31.8 Å², each plane has 2 of the film's cations, and the electrodes are strained onto it. The alloy is one ordered arrangement, with the same composition in every layer, so its gap can differ from a random alloy's. All but three planes at each face of the film move sideways as one, so in its middle the octahedra can't tilt, nor the film polarise in its plane. Each electrode is centred on the fourfold axis of a simple perovskite's cell, and the stack is held to whatever symmetry it has.", "method": "Plane-wave PAW DFT in VASP 6.6.1 at 520 eV, with 6 irreducible k-points, Gaussian smearing of 0.15 eV and no spin. For each face the learned potential PET-MAD proposed structures, from the registries that keep a simple perovskite's fourfold axis, at one orientation of the electrode. Where it found several low ones, they were ranked by three DFT steps each, in a film of 9 cation planes whose middle was held as in the bulk. The whole stack's atoms and its third cell vector were then relaxed in r²SCAN+rVV10, with PET-MAD proposing the steps. Every other method is a single point on that structure. A barrier is the distance from the Fermi level to the film's band edge, extrapolated to its outermost cations along the straight line of the electrostatic potential at its middle's atoms, whose slope is the field. In a polar (001) fluorite that line is fitted with a tail from each face, which falls to 31% a plane, so its field is the one that the middle would have without the faces' distortions. r²SCAN+rVV10's edges are those of a crystal that repeats the film's middle, on a Γ-centred mesh and without spin–orbit coupling. Each other method's edges are those, moved by its difference from r²SCAN+rVV10 in the bulk. r²SCAN+rVV10, PBEsol, LDA and RPBE, whose gaps are too small, are each self-consistent in the whole stack, as is TASK, whose gap is wider. The values with HSE06's edges keep r²SCAN+rVV10's potential and Fermi level in the stack. HSE06's shift of the bulk's edges is calculated with the PAW file Pb_d, and everything else with Pb_d_GW. The polarisation is the Berry phase of the crystal that repeats the middle, and the displacement field adds the electrons' response to the film's field, by PBEsol's optical permittivity. A layer's offset is null where it lacks a fifth or more of the bulk's anions. A contact is a pair within 1.2 times the sum of its covalent radii, and isn't a bond where anions lie between two metals.", "known_errors": "These ideal interfaces miss our marks against measured ones, which are rough, oxidised and full of defects. Our 52 barriers with HSE06's edges are a mean of 0.6 eV (28%) off, counting three that we couldn't calculate as wholly wrong, and their changes between electrodes 0.47 eV (94%), with 71% of signs right. In GaN the Fermi level always came out too near the valence band, by up to 1.2 eV. In our own tests, HSE06 in the whole stack differed from its edges alone by a mean of 0.15 eV, and by up to 0.7 (25%). An electrode twice as thick moved two stacks' barriers by up to 0.07 eV (3%), and Quantum ESPRESSO matched VASP's PBEsol barriers to a mean of 0.01 eV (under 1%). The barriers' changes on switching also miss our mark. Eight are a mean of 0.7 eV (130%) from measured ones, which is worse than guessing no change. SrRuO₃'s screening length on BaTiO₃ is 2.1 and 3.4 times two measured ones. An electrode twice as thick moved two stacks' changes by 0.05 eV (14 and 10%). The four built-in voltages that we checked against measurements were a mean of 1.3 V (about 190%) off, and two had the wrong sign. These energies have no measured values to be checked against. Faces of nearly the same energy can have very different barriers, and the search can miss a lower one. Between HfO₂, Hf₀.₅Zr₀.₅O₂ and ZrO₂ on one electrode, beyond the usual shift between those films, 30% of the barriers differed by over 0.25 eV (14% of their mean), and the worst by 2.5 eV, which can reverse the change on switching. So such a difference may come from the face that was found, and not from the film or electrode.", "numerical_checks": {"polarised_upwards": "The relaxation took 9 DFT points, and left a largest force of 0.018 eV/Å. A single point with spin ended with no moment over 0.05 µB. A finer k-mesh moves PBEsol's barriers by up to 0.018 eV (0.7% of its gap), and the voltage across the film from -0.436 to -0.470 V (by 8%).", "polarised_downwards": "The relaxation took 9 DFT points, and left a largest force of 0.017 eV/Å. A single point with spin ended with no moment over 0.05 µB. A finer k-mesh moves PBEsol's barriers by up to 0.017 eV (0.7% of its gap), and the voltage across the film from 1.495 to 1.513 V (by 1%)."}, "doubts": ["The electrode is strained by up to 5.2%.", "Some of these results are doubtful; see the notes after them."], "the_film's_bulk": {"lattice": "stress-free", "atoms_in_its_cell": 10, "that_cell's_r²SCAN+rVV10_edges_A": [5.64, 5.64, 4.257], "angles_deg": [90.0, 90.0, 90.0], "gaps_eV": {"r²SCAN+rVV10": 2.8, "PBEsol": 2.39, "LDA": 2.34, "RPBE": 2.49, "TASK": 3.41, "HSE06": 3.51}, "the_polar_phase's_r²SCAN+rVV10_polarisation_across_the_film_uC_per_cm2": 84.5, "its_PBEsol_optical_permittivity": 6.25}, "the_electrodes": {"crystal": "CsCl-type RhAl", "face": "Rh-ended RhAl(001)", "r²SCAN+rVV10_bulk_a_b_c_A": [2.975, 2.975, 2.975], "principal_strains_to_fit_the_film_percent": [-5.2, -5.2], "atomic_planes": 7, "atoms_in_its_first_plane": {"Rh": 4}}, "on_switching": {"about": "Each electrode starts from one registry in both polarities, but this stack has no rotation axis to hold it, so its faces can slide and distort as they relax. The effective screening length is ε₀ times the barrier's change over the displacement field's, and is negative where that bonding outweighs the imperfect screening.", "the_bottom_electrode": {"electron_barrier_with_the_polarisation_pointing_away_less_towards_it_eV": {"r²SCAN+rVV10": 1.54, "PBEsol": 1.4, "LDA": 1.38, "RPBE": 1.44, "TASK": 1.69, "the_methods_agree_in_sign": "yes", "PBEsol_on_a_finer_k-mesh": 1.43}, "r²SCAN+rVV10_effective_screening_length_A": 0.091}, "the_top_electrode": {"electron_barrier_with_the_polarisation_pointing_away_less_towards_it_eV": {"r²SCAN+rVV10": 0.51, "PBEsol": 0.53, "LDA": 0.55, "RPBE": 0.56, "TASK": 0.6, "the_methods_agree_in_sign": "yes", "PBEsol_on_a_finer_k-mesh": 0.55}, "r²SCAN+rVV10_effective_screening_length_A": 0.03}, "built-in_voltage_as_the_top's_electron_barrier_less_the_bottom's_interpolated_to_no_displacement_field_V": {"r²SCAN+rVV10": 0.64, "PBEsol": 0.61, "LDA": 0.6, "RPBE": 0.61, "TASK": 0.68, "the_methods_agree_in_sign": "yes"}, "mean_of_the_two_electron_barriers_upwards_less_downwards_eV": {"r²SCAN+rVV10": 0.51, "PBEsol": 0.43, "LDA": 0.42, "RPBE": 0.44, "TASK": 0.54, "the_methods_agree_in_sign": "yes"}, "energy_polarised_upwards_less_downwards_J_per_m2": {"the_methods_agree_in_sign": "no", "PBEsol_on_a_finer_k-mesh": -0.21}}, "polarised_upwards": {"outcome": "It stays polar, with 97% of the bulk's polarisation across its middle.", "between_the_outermost_cation_planes_A": 31.99, "barriers_at_the_bottom_and_top_eV": {"HSE06's edges on r²SCAN+rVV10's line-up": {"for_electrons": [1.83, 1.36], "for_holes": [1.69, 2.15]}, "r²SCAN+rVV10": {"for_electrons": [1.53, 1.06], "for_holes": [1.28, 1.75]}, "PBEsol": {"for_electrons": [1.28, 0.85], "for_holes": [1.12, 1.55]}, "LDA": {"for_electrons": [1.23, 0.79], "for_holes": [1.11, 1.55]}, "RPBE": {"for_electrons": [1.33, 0.87], "for_holes": [1.16, 1.63]}, "TASK": {"for_electrons": [1.81, 1.25], "for_holes": [1.61, 2.17]}, "PBEsol_on_a_finer_k-mesh": {"for_electrons": [1.3, 0.83], "for_holes": [1.1, 1.57]}}, "upward_field_in_the_film_MV_per_cm": {"r²SCAN+rVV10": -1.5, "PBEsol": -1.4, "LDA": -1.4, "RPBE": -1.5, "TASK": -1.8}, "r²SCAN+rVV10_in_the_middle": {"upward_polarisation_of_its_structure_at_no_field_uC_per_cm2": 82.0, "upward_displacement_field_uC_per_cm2": 81.2, "strain_across_the_film_percent": -0.2}, "r²SCAN+rVV10_cation_planes_from_the_bottom": {"height_A": [0.0, 2.28, 4.21, 6.54, 8.46, 10.79, 12.7, 15.04, 16.95, 19.29, 21.21, 23.54, 25.46, 27.78, 29.68, 31.99], "cations'_offset_above_their_layer's_anions_A": [0.34, 0.43, 0.35, 0.46, 0.35, 0.46, 0.35, 0.47, 0.35, 0.47, 0.35, 0.46, 0.35, 0.45, 0.36, 0.44], "that_offset_in_the_bulk_A": [0.36, 0.48, 0.36, 0.48, 0.36, 0.48, 0.36, 0.48, 0.36, 0.48, 0.36, 0.48, 0.36, 0.48, 0.36, 0.48], "states_at_the_Fermi_level_per_eV_and_cation": [0.031, 0.0048, 0.0014, 0.00012, 3.5e-05, 3.6e-06, 1.4e-06, 2.6e-07, 1e-06, 2.2e-06, 2.5e-05, 7.6e-05, 0.00084, 0.0063, 0.021, 0.25], "cations'_mean_Bader_charge_e": [2.38, 1.41, 2.46, 1.4, 2.46, 1.4, 2.46, 1.4, 2.46, 1.4, 2.46, 1.4, 2.46, 1.4, 2.46, 1.0]}, "r²SCAN+rVV10_interfaces": {"bottom": {"outermost_cations_to_the_electrode's_first_plane_A": 2.4, "that_plane's_buckling_A": 0.02, "outermost_non-metals'_heights_beyond_those_cations_A": {"O": [0.33, 0.33, 0.35, 0.36]}, "contacts_from_the_film_to_the_electrode": [{"pair": "O–Rh", "per_nm2": 12.6, "shortest_and_mean_A": [2.05, 2.05]}, {"pair": "Zr–Rh", "per_nm2": 12.6, "shortest_and_mean_A": [3.09, 3.1]}, {"pair": "Ti–Rh", "per_nm2": 12.6, "shortest_and_mean_A": [3.13, 3.14]}], "Bader_charge_of_the_electrode's_nearer_half_e_per_nm2": 2.54, "outermost_non-metals'_mean_Bader_charges_e": {"O": -1.18}, "search": "Of 8 structures relaxed on PET-MAD, no other was distinct and low enough to try in DFT."}, "top": {"outermost_cations_to_the_electrode's_first_plane_A": 2.59, "that_plane's_buckling_A": 0.06, "outermost_non-metals'_heights_beyond_those_cations_A": {"O": [-0.53, -0.35]}, "contacts_from_the_film_to_the_electrode": [{"pair": "Pb–Rh", "per_nm2": 6.3, "shortest_and_mean_A": [2.62, 2.62]}], "Bader_charge_of_the_electrode's_nearer_half_e_per_nm2": -1.67, "outermost_non-metals'_mean_Bader_charges_e": {"O": -1.21}, "search": "PET-MAD relaxed 8 structures, and DFT tried 2. In J/m² over the chosen one, as the mean of both polarities, they had 0.00, 0.39 in r²SCAN+rVV10, roughly, and 0.00, 0.24 on PET-MAD."}}, "r²SCAN+rVV10_structure": {"formula": "Ti8O48Zr8Pb16Rh16Al12", "cell_A": [[5.64, 0.0, 0.0], [0.0, 5.64, 0.0], [1.41, 1.41, 46.195]], "only_these_atoms_are_printed": "those from 0.7 Å inside the outermost cations' planes to 3.7 Å outside", "atoms_x_y_z_A": "Rh 4.27 1.45 -2.40; Rh 1.42 4.24 -2.40; Rh 4.27 4.25 -2.39; Rh 1.43 1.45 -2.39; O 1.37 4.19 -0.36; O 4.29 1.47 -0.35; O 1.38 1.48 -0.33; O 4.30 4.20 -0.33; Zr 2.83 0.01 -0.04; Ti 0.01 2.83 0.04; O 5.40 2.58 31.47; O 3.11 0.29 31.65; Pb 5.49 0.11 31.99; Pb 2.93 2.67 31.99; Rh 0.03 2.85 34.55; Rh 2.86 0.04 34.55; Rh 0.04 0.04 34.61; Rh 2.86 2.86 34.61"}}, "polarised_downwards": {"outcome": "It stays polar, with 85% of the bulk's polarisation across its middle.", "between_the_outermost_cation_planes_A": 31.23, "barriers_at_the_bottom_and_top_eV": {"HSE06's edges on r²SCAN+rVV10's line-up": {"for_electrons": [0.29, 1.87], "for_holes": [3.24, 1.66]}, "r²SCAN+rVV10": {"for_electrons": [-0.01, 1.57], "for_holes": [2.84, 1.26]}, "PBEsol": {"for_electrons": [-0.12, 1.38], "for_holes": [2.53, 1.04]}, "LDA": {"for_electrons": [-0.15, 1.34], "for_holes": [2.51, 1.02]}, "RPBE": {"for_electrons": [-0.1, 1.43], "for_holes": [2.61, 1.09]}, "TASK": {"for_electrons": [0.12, 1.85], "for_holes": [3.31, 1.58]}, "PBEsol_on_a_finer_k-mesh": {"for_electrons": [-0.13, 1.38], "for_holes": [2.55, 1.04]}}, "upward_field_in_the_film_MV_per_cm": {"r²SCAN+rVV10": 5.1, "PBEsol": 4.8, "LDA": 4.8, "RPBE": 4.9, "TASK": 5.5}, "r²SCAN+rVV10_in_the_middle": {"upward_polarisation_of_its_structure_at_no_field_uC_per_cm2": -71.4, "upward_displacement_field_uC_per_cm2": -68.6, "strain_across_the_film_percent": -1.2}, "r²SCAN+rVV10_cation_planes_from_the_bottom": {"height_A": [0.0, 1.86, 4.12, 6.04, 8.33, 10.24, 12.53, 14.45, 16.74, 18.66, 20.95, 22.87, 25.16, 27.07, 29.35, 31.23], "cations'_offset_above_their_layer's_anions_A": [-0.31, -0.36, -0.3, -0.39, -0.3, -0.39, -0.3, -0.39, -0.3, -0.39, -0.3, -0.39, -0.29, -0.39, -0.26, -0.47], "that_offset_in_the_bulk_A": [-0.36, -0.48, -0.36, -0.48, -0.36, -0.48, -0.36, -0.48, -0.36, -0.48, -0.36, -0.48, -0.36, -0.48, -0.36, -0.48], "states_at_the_Fermi_level_per_eV_and_cation": [0.16, 0.01, 0.0089, 0.00038, 0.00017, 1.2e-05, 6.1e-06, 2.5e-06, 2.1e-06, 2.2e-05, 3e-05, 0.00026, 0.00092, 0.0058, 0.019, 0.11], "cations'_mean_Bader_charge_e": [2.19, 1.4, 2.47, 1.4, 2.47, 1.4, 2.47, 1.4, 2.47, 1.4, 2.47, 1.4, 2.47, 1.4, 2.45, 1.34]}, "r²SCAN+rVV10_interfaces": {"bottom": {"outermost_cations_to_the_electrode's_first_plane_A": 1.9, "that_plane's_buckling_A": 0.01, "outermost_non-metals'_heights_beyond_those_cations_A": {"O": [-0.31, -0.31, -0.3, -0.3]}, "contacts_from_the_film_to_the_electrode": [{"pair": "O–Rh", "per_nm2": 12.6, "shortest_and_mean_A": [2.2, 2.2]}, {"pair": "Ti–Rh", "per_nm2": 12.6, "shortest_and_mean_A": [2.72, 2.74]}, {"pair": "Zr–Rh", "per_nm2": 12.6, "shortest_and_mean_A": [2.75, 2.76]}, {"pair": "Zr–Al", "per_nm2": 3.1, "shortest_and_mean_A": [3.33, 3.33]}], "Bader_charge_of_the_electrode's_nearer_half_e_per_nm2": -1.03, "outermost_non-metals'_mean_Bader_charges_e": {"O": -1.23}, "search": "Of 8 structures relaxed on PET-MAD, no other was distinct and low enough to try in DFT."}, "top": {"outermost_cations_to_the_electrode's_first_plane_A": 2.54, "that_plane's_buckling_A": 0.16, "outermost_non-metals'_heights_beyond_those_cations_A": {"O": [0.42, 0.52]}, "contacts_from_the_film_to_the_electrode": [{"pair": "O–Rh", "per_nm2": 6.3, "shortest_and_mean_A": [1.98, 2.01]}, {"pair": "Pb–Rh", "per_nm2": 6.3, "shortest_and_mean_A": [2.64, 2.64]}], "Bader_charge_of_the_electrode's_nearer_half_e_per_nm2": 1.21, "outermost_non-metals'_mean_Bader_charges_e": {"O": -1.14}, "search": "PET-MAD relaxed 8 structures, and DFT tried 2. In J/m² over the chosen one, as the mean of both polarities, they had 0.00, 0.39 in r²SCAN+rVV10, roughly, and 0.00, 0.24 on PET-MAD."}}, "r²SCAN+rVV10_structure": {"formula": "O48Pb16Ti8Zr8Rh16Al12", "cell_A": [[5.64, 0.0, 0.0], [0.0, 5.64, 0.0], [1.41, 1.41, 44.805]], "only_these_atoms_are_printed": "those from 0.7 Å inside the outermost cations' planes to 3.7 Å outside", "atoms_x_y_z_A": "Al 5.60 2.78 -3.39; Al 2.78 5.60 -3.34; Al 2.77 2.77 -3.32; Al 5.59 5.59 -3.32; Rh 4.21 1.39 -1.90; Rh 4.20 4.17 -1.89; Rh 1.35 4.17 -1.89; Rh 1.35 1.38 -1.89; Zr 2.80 5.62 -0.01; Ti 5.62 2.80 0.01; O 4.26 1.44 0.30; O 1.34 4.16 0.30; O 4.26 4.16 0.31; O 1.34 1.44 0.31; Pb 0.11 0.30 31.23; Pb 3.12 2.93 31.23; O 2.81 5.63 31.64; O 5.46 2.64 31.75; Rh 2.77 5.59 33.68; Rh 5.56 2.74 33.73; Rh 5.58 5.56 33.84; Rh 2.74 2.76 33.84"}}, "notes_on_the_results": {"doubts": ["With the film polarised downwards, in r²SCAN+rVV10 a band edge at a face is within 0.3 eV of the Fermi level or past it, so carriers may spill into the film and screen it more than they would with the true gap."]}, "run_times": ["r²SCAN+rVV10 relaxation of the film's bulk crystal in VASP (10 atoms): 1,257 s on 32 vCPUs (AMD EPYC).", "r²SCAN+rVV10, PBEsol, LDA, RPBE, TASK band edges of the film's bulk crystal in VASP (10 atoms): 85 s on 32 vCPUs (Intel Xeon).", "r²SCAN+rVV10, HSE06 band edges of the film's bulk crystal in VASP (10 atoms): 693 s on 32 vCPUs (Intel Xeon).", "r²SCAN+rVV10 Berry phases and PBEsol optical permittivity of the film's bulk crystal in VASP (10 atoms): 936 s on 32 vCPUs (AMD EPYC).", "r²SCAN+rVV10 relaxation of an electrode's bulk crystal in VASP (2 atoms): 98 s on 16 vCPUs (AMD EPYC).", "search for an interface's structure with the learned potential PET-MAD, 4 runs (62 to 64 atoms): 33 to 40 s each on 8 vCPUs (AMD EPYC).", "first relaxation of a capacitor with the learned potential PET-MAD, 4 runs (72 to 108 atoms): 13 to 15 s each on 8 vCPUs (AMD EPYC).", "r²SCAN+rVV10 relaxation of a capacitor in VASP, with steps from PET-MAD, 6 runs (72 to 108 atoms): 946 to 9,827 s each on 32 vCPUs (AMD EPYC, Intel Xeon).", "r²SCAN+rVV10 single point of a capacitor in VASP, with Bader charges by critic2, 2 runs (108 atoms): 1,294 to 1,950 s each on 32 vCPUs (AMD EPYC, Intel Xeon).", "PBEsol, LDA, RPBE single points of a capacitor in VASP, 2 runs (108 atoms): 1,395 to 2,547 s each on 32 vCPUs (AMD EPYC).", "PBEsol single point of a capacitor in VASP, 2 runs (108 atoms): 1,336 to 1,729 s each on 32 vCPUs (AMD EPYC, Intel Xeon).", "r²SCAN+rVV10 single point of a capacitor with spin in VASP, 2 runs (108 atoms): 4,419 to 5,631 s each on 32 vCPUs (AMD EPYC).", "TASK single point of a capacitor in VASP, 2 runs (108 atoms): 1,303 to 2,032 s each on 32 vCPUs (AMD EPYC).", "r²SCAN+rVV10 band edges and Berry phase of a crystal that repeats the film's middle in VASP, 2 runs (10 atoms): 114 to 124 s each on 32 vCPUs (AMD EPYC)."]}